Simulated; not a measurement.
{"formula": "Ti3V2P3", "space_group": "P6_3/mcm", "property": "optical response and colour of a metal", "method": {"name": "r²SCAN", "program": "dft", "known_error": "In our tests on 21 metals, its reflectance near 633 nm missed the measured one by 4 percentage points in the median, but by 19 to 28 in copper, TiN and AuAl₂, and in an earlier test by 38 in VN."}, "notes": ["The spectrum is that of independent particles, without local fields or spin–orbit coupling. The free electrons' damping isn't calculated, but taken as 0.1 eV. The transitions between bands are smeared by 0.1 eV, and their lifetimes, which would smooth peaks and dips, are left out.", "A reflectance is a flat surface's at normal incidence, and the colour is that of its mirror reflection in daylight. They and ε are means over polarisations. The film is free-standing and has that mean ε, and the sunlight is AM1.5G. The sphere is far smaller than the wavelength, and a value for a range is a mean over photon energy.", "The lowest plasmon is taken as the first energy at which ε₁ rises through zero with an ε₂ under 2, or under 5 if that zero is sharp. The strongest peak of energy loss can lie far higher. Over 8 eV ε₁ often grazes zero, so the plasmon can be many eV wide, and another zero could have counted. Its energy hasn't been tested against measurement."], "structure": {"cell": {"a": 7.131, "c": 4.912}, "sites": [["Ti", "6g", 0.258, 0, 0.25], ["V", "4d", "1/3", "2/3", 0], ["P", "6g", 0.6124, 0, 0.25]], "relaxed_in": "r²SCAN", "starting_structure": "a calculated one from the Alexandria database"}, "values": {"unscreened_plasma_energy_of_free_electrons_eV": 2.67, "least_unscreened_plasma_energy_over_polarisations_eV": 2.24, "polarisation_of_plasmon_and_onset": "along c", "lowest_plasmon_eV": 20.44, "interband_onset_eV": null, "reflectance_percent": {"450 nm": 50, "550 nm": 55, "633 nm": 60, "650 nm": 59}, "permittivity_at_633_nm": {"ε1": -3.4, "ε2": 25}, "interband_ε2": {"0.5 eV": 98, "0.75 eV": 55, "1 eV": 43, "1.25 eV": 32, "1.5 eV": 27, "2 eV": 23, "3 eV": 12, "5 eV": 10}, "plasmonic_quality_−ε1/ε2_at_633_nm": 0.14, "colour_CIELAB": {"L*": 80, "a*": 0, "b*": 5, "C*": 5}, "sunlight_absorbed_by_an_opaque_piece_percent": 40, "daylight_through_a_10_nm_film_percent": 22, "width_of_hyperbolic_range_eV": 0.0, "absorption_of_a_small_sphere_in_water_um2_per_um3": {"400 to 700 nm": 16, "700 to 1350 nm": 4.8}, "mean_interband_ε2_from_800_to_2500_nm": 46}, "ground_state": {"method": "r²SCAN", "program": "dft", "energy_above_hull_meV_per_atom": 100, "magnetic_order": "none"}, "notes_on_the_results": {"notes": ["The free electrons' plasma energy is 2.67 eV (2.2 across c and 3.4 along c). The plasmon is given for light polarised along c, where the crystal conducts best. That polarisation's ε₁ first rises through zero at 0.78 eV, but with an ε₂ of 50 that is too damped to count as a plasmon. The lowest zero that is sharp, or has little loss, is the plasmon at 20.44 eV.", "Up to 8 eV, the mean ε₂ of the transitions between bands has a local peak of 11 at 6.2 eV. For light polarised along c, the ε₂ of the transitions between bands is already over 1 at 0.3 eV, the lowest energy that is looked at, so no onset is given. A clear window, in which it stays under 1 just above the plasmon, is looked for only where the plasmon lies under 5 eV.", "The absorption of a small sphere of it in water has no strong, clear peak between 0.5 and 5 eV, but rises to 40 μm² per μm³ by 5 eV. The sphere's plasmon needs ε₁ near −3.5 and a small ε₂.", "From 4.10 eV to 4.76 eV, ε₁ is negative for one polarisation and positive for another, and that is the widest of several such stretches. But to count as hyperbolic it has to be larger in size than ε₂ in both, and no such range is 0.05 eV wide. Within that stretch it comes nearest at 4.44 eV, where ε is 3.5 + 7.8i across c and −4.5 + 10i along c."]}, "run_times": {"this_property": ["r²SCAN single point with independent-particle optics (16 atoms, 324 k-points, 197 bands, k·p interpolation between the k-points): 2.9 min on 4 vCPUs (Intel Xeon)."]}}